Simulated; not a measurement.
{"formula": "Zr2Ni9Ga", "space_group": "P4/mmm", "property": "plasma frequency and Fermi velocity", "method": {"name": "r²SCAN", "program": "The DFT code and BoltzTraP2 26.3.1", "known_error": "In our tests on 28 metals, its plasma frequencies missed the measured ones by 13% in the median and were mostly too high, most of all in the magnets Fe and FeSn, at 1.7 and 2.6 times the measured."}, "notes": ["BoltzTraP2 interpolated the bands from 355 irreducible k-points. The sums over the Fermi surface are at 300 K, without spin–orbit coupling. The plasma frequency is Drude's, unscreened. All electrons are taken to have one mean free path λ, which isn't calculated. Correlations that make electrons heavier are left out.", "These are the figures of the magnetic order that is given, and can change much with that order."], "caution": "The crystal's structure or ground state is in some doubt; see the notes after the results.", "values": {"plasma_frequency_eV": 2.16, "rms_fermi_velocity_1e5_m_per_s": 2.23, "resistivity_times_mean_free_path_1e-16_ohm_m2": 33.4, "lowest_plasma_frequency_eV": 1.95, "highest_plasma_frequency_eV": 2.26, "resistivity_times_mean_free_path_along_best_axis_1e-16_ohm_m2": 30.3, "resistivity_times_mean_free_path_along_worst_axis_1e-16_ohm_m2": 41.9, "spin_polarisation_of_current_percent": 17}, "structure": {"cell": {"a": 3.681, "c": 10.821}, "sites": [["Zr", "2g", 0, 0, 0.3255], ["Ni", "1c", 0.5, 0.5, 0], ["Ni", "2e", 0, 0.5, 0.5], ["Ni", "2h", 0.5, 0.5, 0.3267], ["Ni", "4i", 0, 0.5, 0.1537], ["Ga", "1a", 0, 0, 0]], "relaxed_in": "r²SCAN", "starting_structure": "a calculated one from the Alexandria database"}, "ground_state": {"method": "r²SCAN", "program": "dft", "energy_above_hull_meV_per_atom": 15, "magnetic_order": "ferromagnetic", "kind_of_order_is_decided_in_this_method": false}, "notes_on_the_results": {"notes": ["The plasma frequency is 2.26 eV in the ab plane and 1.95 along c, with a root mean square of 2.16.", "The resistivity times λ is 30.3 × 10⁻¹⁶ Ω m² in the ab plane and 41.9 along c, with a harmonic mean of 33.4.", "The mean plasma frequency is 1.65 eV for the majority spin and 1.39 eV for the minority spin, which add in squares. In these sums the two spins have 0.05 and 0.39 states per eV and atom, with root-mean-square velocities of 5.24 and 1.52 × 10⁵ m/s. With one relaxation time, the current's spin polarisation is 17%, in favour of the majority spin.", "The remaining notes are on the crystal's structure and ground state.", "The magnetic order is undecided, since the lowest states are too close to rank with confidence. DFT often gives a metal weak moments that the real one lacks, so this one's may not be real."]}, "run_times": {"this_property": ["r²SCAN single point with band energies, 5 runs (12 atoms, 784 k-points, spin-polarised): from 20 s (bands at 60 k-points) to 40 s (bands at 320 k-points) on 16 vCPUs (AMD EPYC), summing to 2.4 min.", "BoltzTraP2, band interpolation and Boltzmann transport, 3 runs (12 atoms, 20 bands): from 4 s (60 irreducible k-points) to 8 s (355 irreducible k-points) on 4 vCPUs (AMD EPYC), summing to 17 s.", "Together these used 40 vCPU-minutes."]}}